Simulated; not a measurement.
{"formula": "CuTeBr", "space_group": "P2_1/c", "property": "orbital make-up of the electronic states", "method": {"name": "r²SCAN+rVV10, with Löwdin's projections of the states", "program": "our DFT code", "known_error": "In our tests on 61 crystals, our DFT code and VASP agreed within 0.05 eV on a centre and 1 point on a share nine times in ten, but another choice of orbitals often changes a share by 10 to 60% of itself, and typically moves a centre by 0.1 eV, or by 0.3 for an early metal's d and 0.7 for a metal's p."}, "notes": ["Our DFT code projects the states on free atoms' orbitals, made orthogonal by Löwdin's method, and our own script averages over energy, so counts and shares are approximate.", "A shell's centre is the mean energy of the middle 80% of its filled states, over all its element's atoms, and its marks are the means around their 10% and 90% points. Its count includes its share of the bonds, so a formally empty shell has one too.", "Energies are from the valence-band top, and states are counted down to −12 eV, or −17 for Te 5s, Te 5p and Br 4p. A shell may have gaps between its marks, so its centre is a mean and needn't be a level. Weight in a distant band can pull a mark far out, and the centre too.", "The shares of the highest filled and the lowest empty state are means over any states that are degenerate with them. Those within 0.3 eV can differ, since a flatter band nearby can outweigh that state.", "The rest of the states lies in shells that aren't named, such as most elements' outer s, or in no orbital, as between the atoms. Most metals' empty p shells aren't projected on, so their neighbours' counts and shares take in part of that weight.", "These states are calculated without spin–orbit coupling, which would split Br 4p and Te 5p.", "The remaining notes are on the crystal's structure and ground state.", "r²SCAN binds monovalent Cu in halides too weakly against divalent Cu and the metal, by 0.3 to 0.5 eV for each Cu atom in our tests against measurement. So it makes the real CuCl, CuBr and CuI unstable, and halides with less Cu too stable.", "r²SCAN+rVV10 puts Cu's and Ag's filled d levels too high, so such a compound's gap is typically 1 to 2 eV too narrow, and can close."], "structure": {"cell": {"a": 6.846, "b": 7.403, "c": 6.628, "beta": 107.29}, "sites": [["Cu", "4e", 0.0719, 0.1666, 0.2706], ["Te", "4e", 0.1626, 0.6204, -0.0022], ["Br", "4e", 0.3054, 0.0996, 0.0813]], "relaxed_in": "r²SCAN+rVV10", "starting_structure": "a calculated one from the Alexandria database"}, "values": {"filled_shells": {"Cu 3d": {"electrons_per_atom": 9.6, "centre_eV": -2.51, "lower_mark_eV": -3.8, "upper_mark_eV": -1.2}, "Te 5s": {"electrons_per_atom": 1.9, "centre_eV": -11.26, "lower_mark_eV": -12.7, "upper_mark_eV": -6.7}, "Te 5p": {"electrons_per_atom": 4.1, "centre_eV": -2.97, "lower_mark_eV": -5.3, "upper_mark_eV": -0.5}, "Br 4p": {"electrons_per_atom": 5.5, "centre_eV": -2.39, "lower_mark_eV": -4.3, "upper_mark_eV": -0.7}}, "shares_within_0.3_eV_of_the_valence_band_top_percent": {"Te 5p": 46, "Br 4p": 31, "Cu 3d": 19, "the rest": 3}, "shares_within_0.3_eV_of_the_conduction_band_bottom_percent": {"Te 5p": 57, "Cu 3d": 24, "Br 4p": 14, "Te 5s": 1, "the rest": 4}, "shares_of_the_highest_filled_state_percent": {"Te 5p": 51, "Br 4p": 29, "Cu 3d": 17, "the rest": 2}, "shares_of_the_lowest_empty_state_percent": {"Te 5p": 57, "Cu 3d": 25, "Br 4p": 12, "the rest": 5}}, "ground_state": {"method": "r²SCAN+rVV10", "program": "our DFT code", "energy_above_hull_meV_per_atom": 8, "magnetic_order": "none"}, "run_times": {"this_property": ["Our DFT code, r²SCAN+rVV10 single point with density of states (12 atoms, 100 k-points, 648-point k-mesh for the density of states): 43 s on 16 vCPUs (AMD EPYC)."]}}